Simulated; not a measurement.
{"formula": "Ba4SeS3", "space_group": "Cmmm", "property": "point defect", "of": {"defect": "F on Se's site"}, "method": {"name": "HSE06 supercell at one k-point, with the atoms held where r²SCAN+rVV10 left them after a search in PBEsol, and corrected for its size", "program": "VASP 6.6.1, with our DFT code for the band gap and the permittivities, and pydefect 0.10.1 for the correction"}, "notes": ["Charges from +1 to −1 were calculated, in a supercell of 48 atoms whose images lie 12.1 Å apart. There, at one mean-value k-point, away from Γ, VASP relaxed ten defect structures with PBEsol, and then, with r²SCAN+rVV10, the best at each charge that the defect held. A relaxation stops, often at its first step in the second functional, once it is predicted to gain under 4 meV more in the first or 8 meV in the second, and that gain is counted. One that runs out of steps may have up to 50 meV left. The size correction (after Kumagai and Oba) uses a static permittivity of 12.7.", "Only the nearest neighbours are listed, so longer bonds may be left out.", "The remaining notes are on the crystal's structure and ground state.", "The gap in r²SCAN+rVV10 is typically 20 to 30% too narrow, by our tests."], "caution": "Some of these results are doubtful; see the notes after them.", "structure": {"cell": {"a": 9.118, "b": 12.894, "c": 4.558}, "sites": [["Ba", "4g", 0.2446, 0, 0], ["Ba", "4j", 0, 0.2473, 0.5], ["Se", "2c", 0.5, 0, 0.5], ["S", "2d", 0, 0, 0.5], ["S", "4e", 0.25, 0.25, 0]], "relaxed_in": "r²SCAN+rVV10", "starting_structure": "a calculated one from the Alexandria database"}, "values": {"host_band_gap_eV": 2.99, "stable_charges": [1, 0], "further_charges_may_be_stable": true, "transition_levels": [{"charges": "+1/0", "above_valence_band_eV": 2.96, "below_conduction_band_eV": 0.04, "kind": "shallow donor"}]}, "ground_state": {"method": "r²SCAN+rVV10", "program": "our DFT code", "energy_above_hull_meV_per_atom": 5, "magnetic_order": "none"}, "notes_on_the_results": {"notes": ["VASP then ran HSE06 on two of the defect's structures and on the perfect cell, with the atoms held. Those are the states that were stable in r²SCAN or might become so, and the hybrid hasn't tested any other charge. The valence-band top is the perfect cell's highest level, moved by r²SCAN's step from its k-point to the true top, and the gap of 3.0 eV is HSE06's by our DFT code.", "As the Fermi level rises through the gap, the defect's charge goes from +1 to 0. (+1/0) is shallow: no deeper state of its electron was found, and a hydrogen-like model with a calculated band mass of 0.41 free-electron masses binds it by roughly 0.035 eV. No negative state was found to be stable in the gap.", "Counting from the valence-band top, the study from r²SCAN+rVV10's energies, in the same gap, has (+1/0) shallow, about 0.035 eV from the conduction-band bottom by a hydrogen-like model.", "At a charge of +1, it has 3 Ba at 2.72 to 2.75 Å, where Se had 6 Ba at 3.26 Å (of which 3 Ba are now 3.83 to 3.89 Å away), and lies 0.8 Å off the site.", "In HSE06 some of the charge is in a band at a charge of 0, so that state is left out.", "At a charge of −1 the extra electrons spread widely from each of the search's usual starting structures that settled in PBEsol, whose conduction band lies too low. So three distorted starting structures were relaxed again at a k-point where that band lies 0.58 eV higher. None gave a settled structure with those electrons localised in the gap. A DX centre isn't ruled out.", "These further numbers aren't settled. A state at a charge of 0 isn't counted, since some of the charge is in a band. If it is counted, then by HSE06's own states, at +1 and 0, (+1/0) lies 0.07 eV below the conduction-band bottom. The energy of so spread an electron depends on the cell. At its one k-point, the perfect crystal's lowest empty level lies 0.15 eV above the conduction-band bottom, and the electron gains up to 0.08 eV by exchange with itself.", "A shallow level's depth isn't the hybrid's own, since the model takes its mass and permittivity from the study in r²SCAN. HSE06 often makes so wide a gap too narrow, by a few tenths of an eV or, in the widest, by over 2 eV, so levels may lie further from one edge or both than is given, and one just inside the true gap may be missed."], "on_the_method": {"known_error": "Twenty donors' levels were 0.13 eV from measured ones on average, but the eight deeper than 0.1 eV were 0.3 off and the worst 1.2."}}, "run_times": {"this_property": ["Our DFT code, r²SCAN single point, 2 runs (8 atoms): 7 s (32 k-points) and 11 s (128 k-points) on 4 vCPUs (AMD EPYC).", "Our DFT code, r²SCAN single point with band energies, 2 runs (8 atoms, 32 k-points): 9 s (bands at 15 k-points) and 15 s (bands at 63 k-points) on 4 vCPUs (AMD EPYC).", "Our DFT code, HSE06 single point with band energies (8 atoms, 45 k-points, bands at 3 k-points): 53 s on 16 vCPUs (Intel Xeon).", "Our DFT code, r²SCAN single point with band energies (8 atoms, 105 k-points, bands at 4 k-points): 14 s on 4 vCPUs (Intel Xeon).", "Our DFT code, r²SCAN DFPT Γ-point phonons, permittivity and Born charges with their ground state (8 atoms, 54 k-points, further k-points of its own for the field's response): 37 s on 16 vCPUs (Intel Xeon).", "pydefect, finite-size charge corrections, 9 runs: 2 to 3 s each on 4 vCPUs, summing to 19 s.", "Its runs, timed or not, include those on the perfect crystal, and the semilocal search for the defect's structures."]}}